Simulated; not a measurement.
{"formula": "CaAl2Si2O7(OH)2·H2O", "space_group": "Cmcm", "property": "the elastic constants, and the bulk, shear and Young's moduli", "method": {"name": "small strains, starting from the crystal as relaxed in r²SCAN+D3", "program": "our DFT code", "run_in": "r²SCAN+D3", "as_run": ["Our DFT code strained the relaxed crystal, in r²SCAN+D3."], "in_general": "The cell is strained slightly along each independent direction, its atoms are relaxed, and the elastic constants are read from the stresses, in the ground state's own method and magnetic order. The moduli are Hill's means for a dense polycrystal at 0 K. They say how a perfect crystal gives at first, and nothing of when it yields or breaks. Our DFT code, VASP or ABINIT gives the forces and stresses, and our own scripts fit the constants to them. Outside our DFT code they also relax the atoms, and they correct VASP's stress for its cutoff."}, "notes": ["Our DFT code strained the relaxed crystal, in r²SCAN+D3."], "caution": "Some of these results are doubtful; see the notes after them.", "values": {"bulk_modulus_in_GPa": null, "shear_modulus_in_GPa": null, "Young's_modulus_in_GPa": null}, "structure": {"cell": {"a": 5.799, "b": 8.791, "c": 13.101}, "sites": [["Ca", "4c", 0, 0.1659, 0.25], ["Al", "8d", 0.25, 0.25, 0], ["H", "8f", 0, 0.0338, 0.5648], ["H", "8f", 0, 0.1651, 0.688], ["Si", "8f", 0, 0.4826, 0.6328], ["O", "4c", 0, 0.4493, 0.25], ["O", "4c", 0, 0.8956, 0.25], ["O", "8f", 0, 0.142, 0.5522], ["O", "8f", 0, 0.3603, 0.0647], ["O", "16h", 0.23, 0.3817, 0.6156]], "relaxed_in": "r²SCAN+D3", "starting_structure": "a measured one from the Crystallography Open Database"}, "notes_on_the_results": {"notes": ["Stiffness: a strain of about 1% moves atoms by up to 0.27 Å, too far for the stresses to be taken as linear in it, so there are no reliable elastic constants. The crystal is very soft along that motion, or unstable. Atoms of the site O2 move furthest, one of them roughly along a, under the strain ε₃ = −1%, ε₆ = +1.5% (x along a and y in the plane of a and b).", "A linear fit to the stresses all the same gives, in GPa, C₁₁ = 245, C₁₂ = 64.7, C₁₃ = 67.6, C₂₂ = 242, C₂₃ = 81.2, C₃₃ = 303, C₄₄ = 62.6, C₅₅ = 66.6, C₆₆ = −40.3 (atoms relaxed under strains of about 1%, x along a and y in the plane of a and b). By those the crystal would be mechanically unstable. These numbers may be far off, and don't count as results."]}, "run_times": {"this_calculation": ["Our DFT code, r²SCAN+D3 relaxation in a fixed cell for the elastic constants, 6 runs (38 atoms, 64 k-points): from 24 s to 38 s (both of those: 6 steps) on 16 vCPUs, summing to 3.0 min."]}}